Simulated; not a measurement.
{"material": "GdSi₂ on AlN(10-10)", "family": "contacts to nitride semiconductors", "design": {"semiconductor": "AlN", "face": "(10-10)", "contact": "GdSi2"}, "name": "GdSi₂ on AlN(10-10)", "semiconductor": "AlN", "semiconductor_face": "(10-10)", "contact": "GdSi2", "contact_structure": "ThSi₂ type", "contact_space_group": "I4_1/amd", "spin": "none, so any magnetic order is left out", "terminating_element": null, "segregated_element": null, "method": "Periodic cells of alternating semiconductor and contact, each with two interfaces and its own orientation of the contact, which takes the strain. The learned potential PET-MAD chose each cell's endings and arrangement. Our DFT code then relaxed all but the semiconductor's middle in r²SCAN (PAW, 480 eV). A barrier joins r²SCAN's Fermi level to the bulk's HSE06 band edges through the electrostatic potential in that middle, with spin–orbit coupling in the valence edge. It and the interface energy are means of the cell's two interfaces. The interface energy is against the bulk semiconductor and the strained contact, whose strain energy is the learned potential's, at the chemical potentials given, which are in the middle of any range that is left free, and against the pure element for any added atoms. That with no reservoir has each cell at the potentials that favour it least, of those that the two crystals allow. A relaxation has settled once its forces are under 0.12 eV/Å and the next step promises under 0.03 eV, or once they are under 0.35 eV/Å and two steps have gained under 0.03 eV.", "check_against_measurements": {"summary": "This method failed its comparison with measurements on such contacts. Against published electron barriers of 13 contacts on GaN and AlN, it was 1.16 eV off (root mean square), though studies of n-type and p-type layers differ by more than that among themselves. Within one study, the difference between two contacts was 1.00 eV off, which is worse than the 0.42 eV of predicting none. AlGaN₂, BN, most compounds and interface energies are unchecked. That comparison came before the search was made to favour stoichiometric faces, and a rerun of most of its cases was still worse than predicting none. The calculated gaps of GaN and AlN are 3.15 and 5.61 eV, against a measured 3.43 (Liu et al., MRS Proceedings) and 6.02 (Physical Review B 82, 075208, 2010). So these values are this method's, and aren't known to be a real contact's.", "properties": {}}, "known_limit": "Where our DFT code holds a lanthanide's 4f shell in the core, it uses pslibrary's PAW files with an added f projector. That projector was set by agreement with VASP, so a repeat in VASP isn't wholly independent.", "notes": ["with one cell, the barrier is that of the arrangement found, and another search could give a different one", "the 4f electrons of Gd are held in the core, as for a trivalent atom", "every interface is clean and at 0 K; the search lets the outer 3 to 4 Å of each crystal mix, which for a reactive metal can take up most or all of the contact, as that may be only 11 Å thick", "the search is short and can miss the lowest arrangement, and the barriers have no image lowering or band bending", "the k-mesh is shifted to leave out the zone's centre, so states at a band's very edge aren't sampled; a negative barrier means that the Fermi level lies in the band, and its size is rough", "VASP supplied the band edges' small steps from the k-mesh to the true extrema, and the spin–orbit shift", "the learned potential was given Y in place of Gd", "in choosing the cells, any more or less N than a stoichiometric face has was priced at whichever end of the semiconductor's range of chemical potentials favours it least"], "electron_barrier_eV": 2.42, "hole_barrier_eV": 3.19, "hse06_band_gap_eV": 5.61, "interface_energy_J_per_m2": 1.7, "interface_energy_with_no_reservoir_J_per_m2": 2.18, "values_are": "means over the cells", "cells_without_a_result": 0, "barrier_standard_error_eV": 0.27, "barrier_standard_error_is": "from the 0.27 eV by which such a contact's cells usually scatter", "chemical_potentials_against_the_elements_eV": {"Al": -1.63, "N": -1.63, "Gd": -0.92, "Si": -0.46}, "cells": [{"contact_face": "(101)", "contact_strains_percent": [5.8, -2.3], "area_angstrom2": 61.8, "formula": "Al72Gd16N72Si24", "electron_barrier_eV": 2.42, "hole_barrier_eV": 3.19, "interface_energy_J_per_m2": 1.7, "k_mesh": [4, 4, 1], "largest_force_eV_per_angstrom": 0.05, "relaxation_settled": true, "thickest_mixed_layer_angstrom": 0.0, "contact_atoms": 40, "contact_atoms_over_3.6_angstrom_from_the_semiconductors": 30, "structure_from_the_learned_potential": {"lattice_angstrom": [[6.212, 4.974, 0.0], [-6.212, 4.974, 0.0], [-0.238, -0.864, 38.222]], "species": ["Si", "Si", "Si", "Si", "Si", "Si", "Si", "Gd", "Si", "Gd", "Gd", "Gd", "N", "N", "N", "Al", "Al", "N", "Al", "Al", "Al", "N", "N", "Al", "N", "Al", "N", "Al", "N", "N", "Al", "Al", "N", "Al", "Al", "N", "N", "N", "N", "N", "Al", "Al", "Al", "Al", "Al", "N", "Al", "N", "Al", "N", "Al", "N", "Al", "N", "Al", "N", "Al", "N", "Al", "N", "Al", "N", "Al", "N", "Al", "N", "Al", "N", "Al", "N", "Al", "N", "Al", "N", "Al", "N", "Al", "N", "Al", "N", "Al", "N", "Al", "N", "Al", "N", "Al", "N", "Al", "N", "Al", "N", "Al", "N", "Al", "N", "Al", "N", "Al", "N", "Al", "N", "Al", "N", "Al", "N", "Al", "N", "Al", "N", "Al", "N", "Al", "N", "Al", "N", "Al", "N", "Al", "N", "Al", "N", "Al", "N", "Al", "Al", "Al", "Al", "N", "N", "N", "N", "Al", "Al", "N", "N", "N", "Al", "Al", "N", "Al", "Al", "N", "N", "Al", "N", "N", "Al", "Al", "Al", "N", "Al", "N", "N", "Al", "N", "Gd", "Gd", "Gd", "Si", "Gd", "Si", "Si", "Si", "Si", "Si", "Si", "Si", "Gd", "Gd", "Gd", "Gd", "Si", "Si", "Si", "Si", "Si", "Si", "Si", "Si", "Gd", "Gd", "Gd", "Gd"], "cartesian_positions_angstrom": [[-0.739, 2.965, -16.063], [-4.125, 5.551, -15.838], [0.626, 4.941, -15.606], [-2.611, 7.428, -15.503], [-0.236, 7.152, -15.322], [2.923, 4.813, -15.142], [-1.844, 1.675, -14.386], [-1.901, 4.764, -14.103], [-4.79, 5.001, -13.519], [1.193, 2.923, -13.342], [-1.428, 8.668, -13.176], [1.711, 7.028, -13.066], [3.116, 3.118, -11.334], [-0.01, 8.056, -11.255], [0.075, 3.05, -11.258], [-0.031, 4.928, -11.235], [-3.189, 4.877, -11.202], [-3.184, 3.009, -11.202], [-6.086, 4.995, -11.128], [3.067, 4.969, -11.075], [-1.548, 2.498, -10.427], [4.699, 5.559, -10.389], [-1.603, 5.535, -10.375], [-1.566, 7.43, -10.348], [1.504, 5.613, -10.314], [1.596, 2.505, -10.297], [-4.611, 5.591, -10.222], [1.509, 7.511, -10.21], [-1.549, 3.061, -8.587], [-1.56, 8.048, -8.567], [-1.566, 4.953, -8.526], [4.673, 4.976, -8.515], [1.569, 3.095, -8.529], [1.536, 4.979, -8.478], [-4.646, 4.985, -8.432], [1.536, 8.07, -8.462], [3.112, 5.569, -7.649], [-0.021, 5.568, -7.637], [-0.008, 0.603, -7.62], [-3.086, 5.573, -7.61], [-0.007, 2.501, -7.635], [3.124, 7.468, -7.623], [-3.097, 7.47, -7.613], [-0.024, 7.464, -7.601], [-0.004, 4.983, -5.816], [-0.001, 3.087, -5.848], [-3.099, 4.982, -5.807], [-3.101, 3.083, -5.841], [3.108, 4.988, -5.819], [3.108, 3.092, -5.84], [-0.004, 0.014, -5.809], [-0.007, 8.063, -5.833], [-1.553, 2.501, -4.931], [4.659, 5.576, -4.931], [1.553, 7.475, -4.931], [1.553, 5.576, -4.931], [1.553, 2.501, -4.931], [-4.659, 5.576, -4.931], [-1.553, 7.475, -4.931], [-1.553, 5.576, -4.931], [1.553, 4.988, -3.138], [1.553, 3.089, -3.138], [-1.553, 4.988, -3.138], [-1.553, 3.089, -3.138], [4.659, 4.988, -3.138], [-1.553, 8.062, -3.138], [-4.659, 4.988, -3.138], [1.553, 8.062, -3.138], [0.0, 2.501, -2.242], [0.0, 0.602, -2.242], [-3.106, 2.501, -2.242], [3.106, 5.576, -2.242], [3.106, 2.501, -2.242], [-3.106, 5.576, -2.242], [0.0, 7.475, -2.242], [0.0, 5.576, -2.242], [3.106, 4.988, -0.448], [3.106, 3.089, -0.448], [0.0, 4.988, -0.448], [0.0, 3.089, -0.448], [0.0, 0.014, -0.448], [0.0, 8.062, -0.448], [-3.106, 4.988, -0.448], [-3.106, 3.089, -0.448], [1.553, 2.501, 0.448], [-4.659, 5.576, 0.448], [-1.553, 2.501, 0.448], [4.659, 5.576, 0.448], [-1.553, 7.475, 0.448], [-1.553, 5.576, 0.448], [1.553, 7.475, 0.448], [1.553, 5.576, 0.448], [4.659, 4.988, 2.242], [-1.553, 8.062, 2.242], [1.553, 4.988, 2.242], [1.553, 3.089, 2.242], [-4.659, 4.988, 2.242], [1.553, 8.062, 2.242], [-1.553, 4.988, 2.242], [-1.553, 3.089, 2.242], [3.106, 2.501, 3.138], [-3.106, 5.576, 3.138], [0.0, 2.501, 3.138], [0.0, 0.602, 3.138], [0.0, 7.475, 3.138], [0.0, 5.576, 3.138], [-3.106, 2.501, 3.138], [3.106, 5.576, 3.138], [0.0, 0.014, 4.931], [0.0, 8.062, 4.931], [3.106, 4.988, 4.931], [3.106, 3.089, 4.931], [-3.106, 4.988, 4.931], [-3.106, 3.089, 4.931], [0.0, 4.988, 4.931], [0.0, 3.089, 4.931], [-1.557, 7.47, 5.817], [-1.556, 5.576, 5.848], [1.555, 2.495, 5.81], [-4.656, 5.573, 5.847], [1.56, 7.477, 5.815], [1.554, 5.578, 5.832], [-1.557, 2.502, 5.812], [4.657, 5.575, 5.831], [4.656, 4.98, 7.598], [1.555, 4.982, 7.599], [-4.648, 4.984, 7.632], [-1.559, 4.988, 7.634], [-1.559, 3.094, 7.617], [1.559, 3.083, 7.625], [1.573, 8.062, 7.633], [-1.569, 8.05, 7.649], [0.02, 7.441, 8.462], [-0.01, 2.488, 8.466], [-0.015, 0.596, 8.504], [3.108, 5.593, 8.508], [0.016, 5.556, 8.518], [-3.13, 7.446, 8.512], [-3.086, 2.523, 8.524], [-3.108, 5.558, 8.6], [3.091, 5.04, 10.258], [-0.017, 9.925, 10.258], [0.036, 8.05, 10.261], [-0.017, 3.06, 10.26], [0.018, 4.958, 10.3], [-3.029, 3.072, 10.411], [3.03, 3.121, 10.417], [-3.081, 4.988, 10.443], [-1.547, 7.474, 11.026], [1.447, 2.382, 11.178], [-1.476, 5.65, 11.214], [1.583, 7.468, 11.212], [-4.73, 5.508, 11.236], [1.557, 5.564, 11.266], [-1.468, 2.376, 11.254], [4.646, 5.441, 11.296], [2.927, 4.444, 13.037], [-0.191, 6.034, 13.204], [-5.871, 5.192, 13.314], [0.045, 3.108, 13.39], [-2.824, 3.298, 14.062], [-2.924, 6.341, 14.397], [-1.453, 8.22, 15.058], [1.791, 5.851, 15.334], [4.165, 5.622, 15.436], [0.844, 8.048, 15.602], [-0.548, 2.558, 15.753], [-3.998, 5.054, 16.056], [-0.956, 5.666, 16.769], [2.27, 3.233, 16.723], [5.933, 4.889, 17.705], [2.894, 7.421, 17.709], [-0.367, 3.044, 18.227], [-3.53, 5.557, 18.33], [0.997, 4.946, 18.952], [-2.075, 7.443, 18.939], [3.34, 4.726, 19.264], [0.261, 7.203, 19.253], [-1.421, 1.631, 19.871], [-4.581, 4.136, 19.949], [-1.626, 4.723, 20.493], [1.527, 2.296, 20.485], [-0.996, 8.936, 21.476], [2.204, 6.498, 21.44]]}, "structure_relaxed_in_r2scan": {"lattice_angstrom": [[6.212, 4.974, 0.0], [-6.212, 4.974, 0.0], [-0.242, -1.481, 38.479]], "species": ["Si", "Si", "Si", "Si", "Si", "Si", "Si", "Gd", "Si", "Gd", "Gd", "Gd", "N", "N", "N", "Al", "Al", "N", "Al", "Al", "Al", "N", "N", "Al", "N", "Al", "N", "Al", "N", "N", "Al", "Al", "N", "Al", "Al", "N", "N", "N", "N", "N", "Al", "Al", "Al", "Al", "Al", "N", "Al", "N", "Al", "N", "Al", "N", "Al", "N", "Al", "N", "Al", "N", "Al", "N", "Al", "N", "Al", "N", "Al", "N", "Al", "N", "Al", "N", "Al", "N", "Al", "N", "Al", "N", "Al", "N", "Al", "N", "Al", "N", "Al", "N", "Al", "N", "Al", "N", "Al", "N", "Al", "N", "Al", "N", "Al", "N", "Al", "N", "Al", "N", "Al", "N", "Al", "N", "Al", "N", "Al", "N", "Al", "N", "Al", "N", "Al", "N", "Al", "N", "Al", "N", "Al", "N", "Al", "N", "Al", "N", "Al", "Al", "Al", "Al", "N", "N", "N", "N", "Al", "Al", "N", "N", "N", "Al", "Al", "N", "Al", "Al", "N", "N", "Al", "N", "N", "Al", "Al", "Al", "N", "Al", "N", "N", "Al", "N", "Gd", "Gd", "Gd", "Si", "Gd", "Si", "Si", "Si", "Si", "Si", "Si", "Si", "Gd", "Gd", "Gd", "Gd", "Si", "Si", "Si", "Si", "Si", "Si", "Si", "Si", "Gd", "Gd", "Gd", "Gd"], "cartesian_positions_angstrom": [[-0.923, 3.27, -16.172], [-4.25, 5.674, -15.852], [0.53, 5.204, -15.659], [-2.744, 7.569, -15.623], [-0.286, 7.428, -15.377], [2.844, 4.93, -15.233], [-1.921, 1.876, -14.488], [-1.993, 5.033, -14.168], [-4.779, 4.974, -13.459], [0.892, 2.842, -13.561], [-1.493, 8.779, -13.159], [1.646, 7.022, -13.068], [3.148, 3.167, -11.277], [-0.01, 8.097, -11.205], [0.057, 3.066, -11.269], [-0.063, 4.946, -11.307], [-3.193, 4.888, -11.2], [-3.183, 3.029, -11.145], [-6.08, 5.02, -11.112], [3.071, 5.02, -11.084], [-1.543, 2.516, -10.426], [4.705, 5.583, -10.353], [-1.606, 5.548, -10.359], [-1.563, 7.448, -10.348], [1.482, 5.625, -10.336], [1.6, 2.537, -10.354], [-4.606, 5.618, -10.207], [1.504, 7.525, -10.21], [-1.545, 3.077, -8.559], [-1.555, 8.055, -8.534], [-1.564, 4.969, -8.544], [4.674, 4.983, -8.529], [1.564, 3.105, -8.535], [1.529, 4.99, -8.522], [-4.645, 5.001, -8.448], [1.537, 8.081, -8.443], [3.105, 5.575, -7.65], [-0.016, 5.575, -7.631], [-0.008, 0.61, -7.61], [-3.086, 5.582, -7.6], [-0.001, 2.511, -7.648], [3.125, 7.477, -7.632], [-3.105, 7.481, -7.627], [-0.022, 7.472, -7.603], [-0.003, 4.984, -5.832], [0.001, 3.088, -5.837], [-3.099, 4.984, -5.82], [-3.101, 3.084, -5.828], [3.106, 4.991, -5.838], [3.107, 3.094, -5.83], [-0.004, 0.017, -5.821], [-0.006, 8.064, -5.816], [-1.553, 2.501, -4.931], [4.659, 5.576, -4.931], [1.553, 7.475, -4.931], [1.553, 5.576, -4.931], [1.553, 2.501, -4.931], [-4.659, 5.576, -4.931], [-1.553, 7.475, -4.931], [-1.553, 5.576, -4.931], [1.553, 4.988, -3.138], [1.553, 3.089, -3.138], [-1.553, 4.988, -3.138], [-1.553, 3.089, -3.138], [4.659, 4.988, -3.138], [-1.553, 8.062, -3.138], [-4.659, 4.988, -3.138], [1.553, 8.062, -3.138], [0.0, 2.501, -2.242], [0.0, 0.602, -2.242], [-3.106, 2.501, -2.242], [3.106, 5.576, -2.242], [3.106, 2.501, -2.242], [-3.106, 5.576, -2.242], [0.0, 7.475, -2.242], [0.0, 5.576, -2.242], [3.106, 4.988, -0.448], [3.106, 3.089, -0.448], [0.0, 4.988, -0.448], [0.0, 3.089, -0.448], [0.0, 0.014, -0.448], [0.0, 8.062, -0.448], [-3.106, 4.988, -0.448], [-3.106, 3.089, -0.448], [1.553, 2.501, 0.448], [-4.659, 5.576, 0.448], [-1.553, 2.501, 0.448], [4.659, 5.576, 0.448], [-1.553, 7.475, 0.448], [-1.553, 5.576, 0.448], [1.553, 7.475, 0.448], [1.553, 5.576, 0.448], [4.659, 4.988, 2.242], [-1.553, 8.062, 2.242], [1.553, 4.988, 2.242], [1.553, 3.089, 2.242], [-4.659, 4.988, 2.242], [1.553, 8.062, 2.242], [-1.553, 4.988, 2.242], [-1.553, 3.089, 2.242], [3.106, 2.501, 3.138], [-3.106, 5.576, 3.138], [0.0, 2.501, 3.138], [0.0, 0.602, 3.138], [0.0, 7.475, 3.138], [0.0, 5.576, 3.138], [-3.106, 2.501, 3.138], [3.106, 5.576, 3.138], [0.0, 0.014, 4.931], [0.0, 8.062, 4.931], [3.106, 4.988, 4.931], [3.106, 3.089, 4.931], [-3.106, 4.988, 4.931], [-3.106, 3.089, 4.931], [0.0, 4.988, 4.931], [0.0, 3.089, 4.931], [-1.558, 7.474, 5.835], [-1.556, 5.578, 5.835], [1.556, 2.497, 5.824], [-4.657, 5.574, 5.836], [1.558, 7.479, 5.83], [1.554, 5.58, 5.819], [-1.557, 2.503, 5.824], [4.658, 5.575, 5.823], [4.659, 4.987, 7.613], [1.554, 4.991, 7.604], [-4.652, 4.995, 7.643], [-1.56, 5.0, 7.64], [-1.559, 3.102, 7.608], [1.561, 3.091, 7.618], [1.567, 8.071, 7.627], [-1.568, 8.058, 7.647], [0.018, 7.459, 8.5], [-0.01, 2.497, 8.479], [-0.013, 0.605, 8.504], [3.107, 5.6, 8.492], [0.016, 5.571, 8.496], [-3.13, 7.468, 8.544], [-3.089, 2.533, 8.536], [-3.11, 5.578, 8.574], [3.078, 5.074, 10.269], [-0.023, 9.947, 10.3], [0.034, 8.073, 10.273], [-0.014, 3.08, 10.244], [0.026, 4.979, 10.303], [-3.031, 3.097, 10.371], [3.028, 3.146, 10.411], [-3.076, 5.007, 10.436], [-1.55, 7.491, 11.064], [1.44, 2.401, 11.196], [-1.478, 5.659, 11.17], [1.604, 7.522, 11.258], [-4.712, 5.532, 11.226], [1.556, 5.607, 11.235], [-1.467, 2.42, 11.251], [4.634, 5.498, 11.267], [3.008, 4.397, 13.038], [-0.137, 6.082, 13.211], [-5.749, 5.259, 13.454], [0.092, 3.181, 13.366], [-2.729, 3.253, 14.105], [-2.854, 6.335, 14.44], [-1.37, 8.242, 15.172], [1.839, 5.766, 15.351], [4.246, 5.606, 15.524], [0.959, 7.989, 15.593], [-0.481, 2.557, 15.784], [-3.826, 4.981, 16.127], [-0.872, 5.629, 16.848], [2.334, 3.126, 16.811], [5.975, 4.72, 17.784], [2.894, 7.287, 17.803], [-0.379, 2.87, 18.326], [-3.547, 5.406, 18.423], [0.988, 4.735, 19.043], [-2.084, 7.244, 19.05], [3.366, 4.541, 19.387], [0.292, 7.048, 19.394], [-1.399, 1.403, 19.985], [-4.546, 3.934, 20.073], [-1.617, 4.479, 20.602], [1.492, 2.053, 20.625], [-1.057, 8.657, 21.616], [2.128, 6.146, 21.609]]}}], "notes_on_the_results": {"notes": ["the search could add or remove atoms at the chemical potentials given, as if from a reservoir, and the interface energy includes what that gained; had the two crystals been their only source, with pure elements left over, the same cells would give 2.18 J/m², or less if those elements reacted in turn"]}, "run_times": ["structure search with the learned potential PET-MAD (184 atoms): 1,125 s on 16 vCPUs (AMD EPYC).", "r²SCAN relaxation in our DFT code (184 atoms): 603 s on 16 vCPUs (Intel Xeon).", "r²SCAN single point in our DFT code (184 atoms): 655 s on 16 vCPUs (Intel Xeon)."]}